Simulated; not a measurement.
{"formula": "Ag2Au9In", "space_group": "P4/mmm", "property": "electric field gradients and quadrupole couplings", "method": {"name": "r²SCAN", "program": "dft", "known_error": "These runs use's own PAW data, which differ from the ground state's."}, "notes": ["The gradients are for atoms at rest. Vzz is the tensor's principal value of largest size. A coupling is the size of eQVzz/h, for the isotope's tabulated quadrupole moment Q (Stone, IAEA, INDC(NDS)-0833, 2021). A site's number counts its element's sites in the structure's order.", "Spin–orbit coupling is left out, which can move the gradients at and beside Au and In. In our tests it moved some heavy elements' by next to nothing, and Bi's in Bi₂Se₃ by over half."], "caution": "Some of these results are doubtful; see the notes after them.", "structure": {"cell": {"a": 4.154, "c": 12.345}, "sites": [["Ag", "2g", 0, 0, 0.3363], ["Au", "1c", 0.5, 0.5, 0], ["Au", "2e", 0, 0.5, 0.5], ["Au", "2h", 0.5, 0.5, 0.3362], ["Au", "4i", 0, 0.5, 0.1706], ["In", "1a", 0, 0, 0]], "relaxed_in": "r²SCAN", "starting_structure": "a calculated one from the Alexandria database"}, "values": {"sites": {"Ag": {"Vzz_1e21_V_per_m2": null}, "Au1": {"Vzz_1e21_V_per_m2": -9.76, "asymmetry": 0.0, "Vzz_axis": "along c", "isotope": "197Au", "quadrupole_coupling_size_MHz": 129, "highest_NQR_line_MHz": 64.6}, "Au2": {"Vzz_1e21_V_per_m2": -4.83, "asymmetry": 0.19, "Vzz_axis": "at right angles to c", "isotope": "197Au", "quadrupole_coupling_size_MHz": 63.9, "highest_NQR_line_MHz": 32.1}, "Au3": {"Vzz_1e21_V_per_m2": -3.27, "asymmetry": 0.0, "Vzz_axis": "along c", "isotope": "197Au", "quadrupole_coupling_size_MHz": 43.2, "highest_NQR_line_MHz": 21.6}, "Au4": {"Vzz_1e21_V_per_m2": -5.95, "asymmetry": 0.07, "Vzz_axis": "at right angles to c", "isotope": "197Au", "quadrupole_coupling_size_MHz": 78.7, "highest_NQR_line_MHz": 39.4}, "In": {"Vzz_1e21_V_per_m2": null}}}, "ground_state": {"method": "r²SCAN", "program": "dft", "energy_above_hull_meV_per_atom": 7, "magnetic_order": "none"}, "notes_on_the_results": {"notes": ["In 10²¹ V/m², Vzz comes out as +0.34 (asymmetry 0.00) at Ag and −0.2 (asymmetry 0.00) at In. That isn't given as a value, since it changes much with the k-points.", "At Au3, a coarser mesh of k-points changes the gradient by 8%.", "By Löwdin's projections in the DFT code, Au1's d orbitals hold 9.73 electrons, and dxy + dx²−y² − (dxz + dyz)/2 − dz² is −0.04, with z along the axis of Vzz; Au2's d orbitals hold 9.79 electrons, and dxy + dx²−y² − (dxz + dyz)/2 − dz² is +0.01, with z along the axis of Vzz; Au4's d orbitals hold 9.75 electrons, and dxy + dx²−y² − (dxz + dyz)/2 − dz² is −0.01, with z along the axis of Vzz. These counts move charge from anions to cations, so they compare only between sites with like neighbours, and to about 0.03 electron. A positive imbalance makes Vzz more positive, but uneven p orbitals, which aren't counted, often outweigh it.", "The gradient at Au1, Au2, Au3 and Au4 is less sure than the known error says. Those of linear gold(I) were 11 to 38% too small, and those of square-planar gold(III) up to 1.9 mm/s off, most of all where the measured one is near zero."]}, "run_times": {"this_property": ["r²SCAN single point with electric field gradients (12 atoms, 864 k-points): 61 s on 4 vCPUs (Intel Xeon).", "r²SCAN single point with electric field gradients on a coarser k-mesh as a check (12 atoms, 432 k-points): 48 s on 4 vCPUs (Intel Xeon).", "r²SCAN single point (12 atoms, 432 k-points): 46 s on 4 vCPUs (Intel Xeon).", "Together these used 10 vCPU-minutes."]}}